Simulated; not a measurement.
{"formula": "Ba2Gd2O5", "space_group": "P4mm", "property": "refractive index and optical absorption", "method": {"name": "r²SCAN by independent particles, moved to HSE06's gap, without excitons, local fields, phonons or spin–orbit coupling", "program": "dft", "known_error": "We have no test on magnets, and in our tests on 54 other crystals with direct gaps over 1.2 eV, it missed the refractive index measured below the gap by 3% on average."}, "notes": ["In a magnet one shift for all transitions is crude, and those within an ion's own shell, which colour many such crystals, are missing. r²SCAN misplaces the f levels of Gd, so the transitions from or to them are unreliable.", "The onsets share the error of HSE06's gap. In our tests on 150 semiconductors to which it gave 1 to 4 eV, HSE06 missed the measured gap by 0.3 eV on average, and was up to about 1 eV too narrow in ionic ones.", "The remaining notes are on the crystal's structure and ground state.", "The gap in r²SCAN is typically 20 to 30% too narrow, by our tests.", "r²SCAN can choose the wrong magnetic order, or give one to a crystal that really has none."], "caution": "The crystal's structure or ground state is in some doubt; see the notes after the results.", "structure": {"cell": {"a": 4.452, "c": 8.591}, "sites": [["Ba", "1a", 0, 0, 0], ["Ba", "1a", 0, 0, 0.4594], ["Gd", "1b", 0.5, 0.5, 0.1974], ["Gd", "1b", 0.5, 0.5, 0.6958], ["O", "1b", 0.5, 0.5, 0.9467], ["O", "2c", 0.5, 0, 0.2131], ["O", "2c", 0.5, 0, 0.6284]], "relaxed_in": "r²SCAN", "starting_structure": "a calculated one from the Alexandria database"}, "values": {"refractive_index_at_long_wavelengths": 1.94, "electronic_permittivity": 3.75, "refractive_index_at_589_nm": 1.98, "refractive_index_at_589_nm_by_polarisation": {"across c": 1.97, "along c": 2.0}, "birefringence_at_long_wavelengths": 0.022, "birefringence_at_589_nm": 0.027, "abbe_number": 33, "onset_of_direct_absorption_at_1_per_μm_eV": 4.54, "onset_above_band_gap_eV": 0.65, "onset_of_direct_absorption_at_10_per_μm_eV": 5.34, "direct_absorption_at_589_nm_per_μm": 0, "efficiency_of_an_ideal_solar_cell_0.5_μm_thick_by_direct_absorption_percent": 0.0}, "ground_state": {"method": "r²SCAN", "program": "dft", "energy_above_hull_meV_per_atom": 105, "magnetic_order": "antiferromagnetic"}, "notes_on_the_results": {"notes": ["Every transition is moved up by 1.18 eV, which makes the least direct gap 3.90 eV, as in HSE06. That is also its band gap.", "The transition across r²SCAN's least direct gap is forbidden or nearly so: its Kane energy 2|p|²/m is under 0.01 eV. The first transition at that point whose mean Kane energy is 1 eV or more lies 1.39 eV higher.", "Direct absorption that is under 1 per μm, but can still matter in a thick piece, begins at the least direct gap of 3.90 eV.", "Some polarisation reaches 1 per μm at 4.51 eV, and at 4.72 eV all of them do, a spread of 0.20 eV. By axis, it is first reached at 4.51 eV across c and 4.72 eV along c.", "Up to 11 eV, the mean ε₂, smoothed, has peaks of 5.1 at 7.3 eV and 4.5 at 8.3 eV.", "The remaining notes are on the crystal's structure and ground state.", "Another structure of this formula, one built by analogy in space group Pbam, lies 55 meV per atom below the crystal."]}, "run_times": {"this_property": ["HSE06 single point (18 atoms, 32 k-points, spin-polarised): 32 s on 16 vCPUs (AMD EPYC).", "r²SCAN single point with independent-particle optics (18 atoms, 108 k-points, 135 empty bands, spin-polarised): 18 min on 4 vCPUs (AMD EPYC).", "r²SCAN single point with independent-particle optics (18 atoms, 108 k-points, 1 k-point for the optics, 100 empty bands, spin-polarised): 35 s on 16 vCPUs (AMD EPYC).", "Together these used 88 vCPU-minutes."]}}